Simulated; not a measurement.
{"formula": "Sb5O6(PO4)", "space_group": "P2_12_12_1", "property": "spin–orbit splittings at the band edges", "method": {"name": "r²SCAN with spin–orbit coupling", "program": "dft", "known_error": "In our tests on 11 semiconductors with no atom heavier than tellurium, r²SCAN's split-off energies were typically 5% under the measured ones (in Carrier and Wei, arXiv:cond-mat/0403409), while its gaps are usually too narrow, and its spin splittings have had only one test against measurement (Sakano et al., arXiv:1205.3005)."}, "notes": ["The bands, and so the gap, were made self-consistent with spin–orbit coupling, with no atom moved.", "Coordinates of k are in the reciprocal axes of the conventional cell.", "The remaining notes are on the crystal's structure and ground state.", "The gap in r²SCAN is typically 20 to 30% too narrow, by our tests."], "values": {"r²SCAN_gap_without_the_coupling_eV": 3.67, "r²SCAN_gap_with_the_coupling_eV": 3.59, "valence_top_at": "near k = (0.42, 0, 0)", "conduction_bottom_at": "near k = (0.38, 0, 0)", "valence_spin_splitting_meV": 9, "valence_spin_splitting_coefficient_α_eV_Å": 0.08, "conduction_spin_splitting_meV": 83, "conduction_spin_splitting_coefficient_α_eV_Å": 0.57}, "structure": {"cell": {"a": 6.838, "b": 7.187, "c": 20.028}, "sites": [["Sb", "4a", 0.0903, 0.2305, 0.1456], ["Sb", "4a", 0.0915, 0.4957, 0.8047], ["Sb", "4a", 0.1092, 0.5339, 0.5004], ["Sb", "4a", 0.1244, 0.7232, 0.1886], ["Sb", "4a", 0.1493, 0.979, 0.8393], ["P", "4a", 0.0967, 0.0952, 0.5271], ["O", "4a", 0.0323, 0.9803, 0.3434], ["O", "4a", 0.0674, 0.6308, 0.2803], ["O", "4a", 0.0668, 0.1767, 0.5973], ["O", "4a", 0.0764, 0.4707, 0.9944], ["O", "4a", 0.1127, 0.2611, 0.4757], ["O", "4a", 0.1215, 0.6288, 0.4099], ["O", "4a", 0.1546, 0.09, 0.7463], ["O", "4a", 0.1502, 0.454, 0.7025], ["O", "4a", 0.2166, 0.0222, 0.0222], ["O", "4a", 0.2256, 0.737, 0.7999]], "relaxed_in": "r²SCAN", "starting_structure": "a measured one from the Crystallography Open Database"}, "ground_state": {"method": "r²SCAN", "program": "dft", "energy_above_hull_meV_per_atom": 6, "magnetic_order": "none"}, "notes_on_the_results": {"notes": ["Without the coupling, neither edge is a threefold level that lies clear of the other bands, so no split-off energy is given.", "Spins at the valence edge: the band's two branches lie 8.9 meV apart. The edge lies 0.077 Å⁻¹ from the zone-boundary point k = (0.5, 0, 0), where time reversal makes them meet, and 2.7 meV higher than the band there. Near that point they part by 2αk, with a linear coefficient α of 0.08 eV Å along [1 0 0] and next to nothing across it. The spins keep mostly to one axis, along [1 0 0]. Their component along it makes up 100% of their squared length, with each direction of k weighted by its splitting squared. Rashba's pattern makes up 0% of the spins' squared length, with the same weights.", "Spins at the conduction edge: the next level's spin isn't opposed to the edge's. The edge and the nearest level with an opposed spin lie 83 meV apart. The edge lies 0.115 Å⁻¹ from the zone-boundary point k = (0.5, 0, 0), where time reversal makes them meet, and 30 meV lower than the band there. Near that point they part by 2αk, with a linear coefficient α of 0.57 eV Å along [1 0 0] and next to nothing across it. The spins keep mostly to one axis, along [1 0 0]. Their component along it makes up 100% of their squared length, with each direction of k weighted by its splitting squared. Rashba's pattern makes up 0% of the spins' squared length, with the same weights."]}, "run_times": {"this_property": ["r²SCAN+SOC single point with band energies (64 atoms, 12 k-points, with a search for the band edges over many further k-points): 14 min on 16 vCPUs (AMD EPYC)."]}}